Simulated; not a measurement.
{"formula": "Sn2P2O7", "space_group": "C2/c", "property": "one free layer's structure and bands, and the energy to peel it off the crystal", "method": {"name": "r²SCAN+rVV10, with HSE06 for the gap that is marked so", "program": "dft", "known_error": "In our tests its exfoliation energies lay within the wide scatter of measurements for three crystals and 35% under the one measurement for a fourth, the gaps of 11 monolayers were on average a fifth narrower than tunnelling spectra give on a substrate (which itself narrows them), and the ionisation energies of three dichalcogenides were within 0.15 eV of the usual values on a substrate, so that with the narrow gaps their affinities came out 0.4 to 0.6 eV too large, while wide-gap BN's ionisation energy was 1.5 eV too small. Those tests were all without HSE06."}, "notes": ["Here k is in the reciprocal vectors of the layer's cell.", "The layer's other figures leave out spin–orbit coupling.", "The layer was relaxed with about 14 Å of vacuum between its images, keeping its symmetry, and wasn't tested for distortions or unstable vibrations. Its cell is converged to about 0.3% by its stress, with any steps made between relaxations in fixed cells.", "The space group and the ground state are the bulk crystal's, as are the sizes of the errors in the later notes, though their warnings about the method hold for the layer too.", "The remaining notes are on the crystal's structure and ground state.", "The gap in r²SCAN+rVV10 is typically 20 to 30% too narrow, by our tests."], "caution": "Some of these results are doubtful; see the notes after them.", "values": {"exfoliation_energy_meV_per_Å2": 17.4, "exfoliation_energy_meV_per_atom": 44, "layer_band_gap_eV": 4.74, "layer_gap_is_direct": false, "layer_least_direct_gap_eV": 4.92, "layer_valence_top_at": "a point near k = (0.38, 0.38)", "layer_conduction_bottom_at": "k = (0.5, 0)", "layer_band_gap_hse06_eV": 5.32, "layer_band_gap_with_spin_orbit_eV": 4.73, "layer_ionisation_energy_eV": 6.32, "layer_electron_affinity_eV": 1.58, "layer_magnetic_order": "none", "layer_thickness_between_outermost_nuclei_Å": 4.56, "layer_strain_when_freed_percent": {"least": -0.9, "greatest": 0.1}, "layer_spacing_in_the_crystal_Å": 5.82, "shortest_contact_between_layers_Å": 2.93}, "structure": {"free_layer": {"layer_group_in_its_standard_setting": "c211", "cell": {"a": 5.317, "b": 5.317, "gamma": 100.36}, "columns": ["element", "x", "y", "height_Å"], "atoms": [["Sn", 0.9208, 0.223, -2.282], ["Sn", 0.777, 0.0792, 2.282], ["P", 0.6961, 0.7088, -0.411], ["P", 0.2912, 0.3039, 0.411], ["O", 0.672, 0.9177, -1.414], ["O", 0.8123, 0.4956, -1.02], ["O", 0.1961, 0.1682, -0.881], ["O", 0.4063, 0.5937, 0.0], ["O", 0.8318, 0.8039, 0.881], ["O", 0.5044, 0.1877, 1.02], ["O", 0.0823, 0.328, 1.414]], "relaxed_in": "r²SCAN+rVV10"}, "bulk_crystal": {"cell": {"a": 6.868, "b": 8.157, "c": 11.715, "beta": 96.61}, "sites": [["Sn", "8f", 0.0372, 0.1916, 0.0529], ["P", "8f", 0.1877, 0.443, 0.7089], ["O", "4e", 0, 0.6503, 0.25], ["O", "8f", 0.1143, 0.3957, 0.1568], ["O", "8f", 0.1675, 0.0354, 0.1846], ["O", "8f", 0.238, 0.17, 0.3809]], "relaxed_in": "r²SCAN+rVV10", "starting_structure": "a calculated one from the Alexandria database"}}, "ground_state": {"method": "r²SCAN+rVV10", "program": "dft", "energy_above_hull_meV_per_atom": 41, "magnetic_order": "none"}, "notes_on_the_results": {"notes": ["Where the edges lie is less sure than the gap, since other valleys may come close.", "In HSE06, by the DFT code, at the same positions and without spin–orbit coupling, the layer's gap is 5.32 eV, indirect by 0.21 eV. The crystal's gap in HSE06 is 3.39 eV.", "In the DFT code's r²SCAN+rVV10, the layer's gap is 4.73 eV with spin–orbit coupling and 4.74 eV without.", "The shortest contact between the crystal's layers is Sn–O, which may be partly a chemical bond, unlike those in the van der Waals crystals of our tests.", "The remaining notes are on the crystal's structure and ground state.", "The crystal lies 41 meV per atom above another structure of this formula, a measured one (COD 4000542) in space group P-1."]}, "run_times": {"this_property": ["r²SCAN+rVV10 single point, 8 runs (22 atoms, 75 k-points): 5 to 19 s each on 16 vCPUs, summing to 90 s.", "r²SCAN+rVV10 single point, 3 runs (11 atoms): from 17 s (15 k-points) to 29 s (25 k-points, cell with vacuum) on 4 vCPUs (Intel Xeon), summing to 68 s.", "r²SCAN+rVV10 relaxation in a fixed cell, 4 runs (11 atoms, 25 k-points, cell with vacuum): from 10 s (5 steps) to 14 s (7 steps) on 16 vCPUs (Intel Xeon), summing to 47 s.", "r²SCAN+rVV10 single point with band energies, 6 runs (11 atoms, cell with vacuum): from 5 s (25 k-points, bands at 20 k-points) to 29 s (24 k-points, bands at 51 k-points) on 16 vCPUs, summing to 2.0 min.", "HSE06 single point with band energies, 2 runs: 35 s (11 atoms, 15 k-points, bands at 5 k-points, cell with vacuum) and 45 s (22 atoms, 30 k-points, bands at 1 k-point) on 16 vCPUs (Intel Xeon).", "r²SCAN+rVV10+SOC single point with band energies (11 atoms, 15 k-points, bands at 10 k-points): 21 s on 16 vCPUs (Intel Xeon).", "Together these used 99 vCPU-minutes."]}}